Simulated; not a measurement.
{"formula": "MgSnO3", "space_group": "I4/mcm", "property": "elastic stiffness", "method": {"name": "r²SCAN, from the stresses under small strains with the atoms relaxed, at 0 K", "program": "dft", "known_error": "In our tests of r²SCAN on semiconductors and insulators without moments, the bulk modulus was typically 6% from the measured one (167 crystals), and the shear modulus 4%, mostly too high (57)."}, "notes": ["The values leave out spin–orbit coupling.", "The remaining notes are on the crystal's structure and ground state.", "The gap of an oxide of Zn, Cd, In or tetravalent Sn in r²SCAN is often half the real one."], "caution": "Some of these results are doubtful; see the notes after them.", "structure": {"cell": {"a": 5.491, "c": 7.815}, "sites": [["Mg", "4b", 0, 0.5, 0.25], ["Sn", "4c", 0, 0, 0], ["O", "4a", 0, 0, 0.25], ["O", "8h", 0.1615, 0.6615, 0]], "relaxed_in": "r²SCAN", "starting_structure": "a guess, made by putting other elements into another crystal's structure, and relaxing or resizing it with learned potentials"}, "values": {"bulk_modulus_GPa": null, "shear_modulus_GPa": null, "young_modulus_GPa": null, "poisson_ratio": null, "elastically_stable": null, "elastic_constants_GPa": null, "density_g_per_cm3": 5.38}, "ground_state": {"method": "r²SCAN", "program": "dft", "energy_above_hull_meV_per_atom": 369, "magnetic_order": "none"}, "notes_on_the_results": {"notes": ["A strain of about 1% moves atoms by up to 0.74 Å, and that cell ends about 247 meV per atom below the relaxed crystal. So the crystal is unstable, or only a small barrier keeps it from a lower structure, and there are no reliable elastic constants. Atoms of the site O1, counting that element's sites in the structure's order, move furthest, one of them roughly along b, under the strain ε₂ = −1%, ε₅ = +1.5% (x along a and y in the plane of a and b).", "A linear fit to the stresses all the same gives, in GPa, C₁₁ = 292, C₁₂ = 120, C₁₃ = 110, C₃₃ = 425, C₄₄ = −261, C₆₆ = 97.1 (atoms relaxed under strains of about 1%, x along a and y in the plane of a and b). By those the crystal would be mechanically unstable. These numbers may be far off, and don't count as results.", "That fit includes the lower structure's stress, so its numbers aren't this crystal's.", "The remaining notes are on the crystal's structure and ground state.", "Another structure of this formula, one from the Materials Project in space group R-3, lies 360 meV per atom below the crystal."]}, "run_times": {"this_property": ["r²SCAN relaxation in a fixed cell for the elastic constants, 2 runs (10 atoms, 144 k-points, 8 steps): 16 s each on 16 vCPUs (AMD EPYC).", "r²SCAN relaxation in a fixed cell for the elastic constants, 2 runs (10 atoms, 144 k-points, 4 steps): 12 to 15 s each on 4 vCPUs (AMD EPYC).", "Together these used 10 vCPU-minutes."]}}